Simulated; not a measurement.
{"material": "amorphous Si₇₃B₂₇ at 2.394 g/cm³", "family": "covalent amorphous films", "design": {"base": "Si", "second": "B", "second_percent": 27, "third": null, "third_percent": 0, "fourth": null, "fourth_percent": 0, "packing": 102}, "nominal_atomic_percent": {"B": 27.0, "Si": 73.0}, "method": "Learned potentials (NEPs) cooled 6 melts of about 100 atoms (starting temperature 2200 to 2600 K) at 4.9 to 23 K/ps, at the design's density. Of several coolings of each, the amorphous one of lowest energy was annealed by the learned potential PET-MAD. The amorphous ones were 6 from NEP89. r²SCAN+rVV10 then relaxed each glass's atoms at 0 K. Springs hindered gas molecules from forming while it was hot, and where there is Si they also hinder any O from bonding to C or H. The density is an input. So fast a quench leaves far more dangling bonds than a real film has, and the composition may really crystallise or unmix. VASP then calculated the cells in r²SCAN+rVV10 at one k-point, without spin. A cell counts as relaxed if no force is over 0.15 eV/Å. A learned potential proposes how the ions follow a strain or a field, and directions in which it slides are pinned. That can leave one cell's modulus a fifth too high. The moduli are Voigt's averages, an upper bound. Neighbours are counted within 0.4 Å of the sum of their covalent radii but not across four-membered rings, and their means are over the atoms other than hydrogen. The mean bond length averages each kind of bond's median, and leaves out bonds to hydrogen. The formation energy is from the elements' crystals and molecules, whose runs had their own cutoff and k-meshes, with no correction. The electrons' responses are plain r²SCAN's. The spectrum is of independent electrons on a finer mesh, with the empty bands raised by HSE06's shift. The index is at 633 nm, from ε∞ in a finite field, with that spectrum's dispersion. A defect's absorption can pull a cell's index below √ε∞.", "check_against_measurements": {"summary": "Against measurements on deposited films, at their measured densities, this method's mean error, and its root-mean-square error in a change, were: Young's modulus 15% high and 31% (9 cases, and 4 with no value); index 31% high and 76% (10 cases, and 7 with no value); dielectric constant κ 4% low and 23% (13 cases, and 1 with no value). Over amorphous materials of all sorts, they were 1% high and 2% for 50 bond lengths, and 1% high and 13% for 53 coordination numbers. The index did no better than predicting no change. No formation energy or thermal conductivity was compared.", "properties": {"Young's modulus": {"bar": "missed, with an error in a change of 31%, against a bar of 22% and 143% for predicting no change", "least_change_taken_as_resolved": "37%"}, "dielectric constant κ": {"bar": "missed, with an error in a change of 23%, against a bar of 15% and 40% for predicting no change", "least_change_taken_as_resolved": "27%"}, "mean bond length": {"bar": "missed, with an error in a change of 2.7% among films, against a bar of 2% and 22% for predicting no change", "least_change_taken_as_resolved": "4%"}, "mean coordination number": {"bar": "missed, with an error in a change of 13% (15% among films), against a bar of 10% and 69% for predicting no change", "least_change_taken_as_resolved": "17%"}}, "failed": {"refractive index": "an error in a change of 76%, against a bar of 3.5% and 18% for predicting no change"}}, "density_g_per_cm3": {"mean": 2.394, "standard_error": 0.0, "cells": 6}, "youngs_modulus_gpa": {"mean": 134.636, "standard_error": 3.931, "cells": 6}, "mean_coordination": {"mean": 4.363, "standard_error": 0.04, "cells": 6}, "mean_bond_length_angstrom": {"mean": 2.177, "standard_error": 0.002, "cells": 6}, "formation_energy_ev_per_atom": {"mean": 0.318, "standard_error": 0.007, "cells": 6}, "pressure_gpa": {"mean": -0.394, "standard_error": 0.16, "cells": 6}, "reuss_lower_bound_on_youngs_modulus_gpa": 131.185, "neighbours": {"B": {"B": {"number": 2.531, "median_distance_angstrom": 1.775}, "Si": {"number": 2.42, "median_distance_angstrom": 2.047}}, "Si": {"B": {"number": 0.895, "median_distance_angstrom": 2.047}, "Si": {"number": 3.251, "median_distance_angstrom": 2.365}}}, "notes_on_the_results": {"remarks": ["Cell 1 gave no response to a field. Its gap in r²SCAN is under 0.25 eV, which is too narrow for a finite field.", "Cell 2 gave no response to a field. Its gap in r²SCAN is under 0.25 eV, which is too narrow for a finite field.", "Cell 3 gave no response to a field. Its gap in r²SCAN is under 0.25 eV, which is too narrow for a finite field.", "Cell 4 gave no response to a field. Its gap in r²SCAN is under 0.25 eV, which is too narrow for a finite field.", "HSE06's highest filled and lowest empty levels at Γ, which may be a defect's, lie 0.19, 0.56, 0.34, 0.53 eV apart in the cells. It puts the six levels on each side of the gap 0.31 eV further apart, on average, than r²SCAN does."]}, "run_times": ["melt and quenches on learned NEPs in LAMMPS, and an anneal on PET-MAD-S 1.6, 6 runs (97 to 103 atoms): 4,175 to 5,388 s each on 4 vCPUs (AMD EPYC).", "r²SCAN+rVV10 relaxation in VASP, 6 runs (97 to 103 atoms): 299 to 910 s each on 16 vCPUs (AMD EPYC, Intel Xeon).", "a step, with no result, 4 runs: 41 to 109 s each on 16 vCPUs (AMD EPYC, Intel Xeon).", "r²SCAN+rVV10 elastic constants in VASP, 6 runs (97 to 103 atoms): 749 to 1,210 s each on 16 vCPUs (AMD EPYC).", "HSE06 levels in VASP, 4 runs (97 to 103 atoms): 58 to 98 s each on 16 vCPUs (AMD EPYC).", "r²SCAN optical spectrum in VASP, 4 runs (97 to 103 atoms): 298 to 437 s each on 16 vCPUs (AMD EPYC)."]}